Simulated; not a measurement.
{"material": "amorphous As₂₇Ge₁₅Se₄₃Te₁₅", "family": "infrared chalcogenide glasses", "design": {"base": "Se", "second": "Ge", "second_percent": 15, "third": "As", "third_percent": 27, "fourth": "Te", "fourth_percent": 15}, "nominal_atomic_percent": {"As": 27.0, "Ge": 15.0, "Se": 43.0, "Te": 15.0}, "method": "One cell of this glass, which learned potentials quenched from the melt and DFT then relaxed. One cell's values scatter about the glass's. The melts were cooled under a load, which was chosen to bring six trial glasses near their measured densities. So fast a quench leaves more disorder than a real glass has, and the composition may really crystallise or unmix. VASP then calculated the cells in r²SCAN+rVV10 at one k-point, without spin. A cell counts as relaxed if no force is over 0.15 eV/Å. A learned potential proposes how the ions follow a strain or a field, and directions in which it slides are pinned. That can leave one cell's modulus a fifth too high. The moduli are Voigt's averages, an upper bound. Neighbours are counted within 0.4 Å of the sum of their covalent radii but not across four-membered rings, and their means are over the atoms. The mean bond length averages each kind of bond's median. The formation energy is from the elements' crystals and molecules, whose runs had their own cutoff and k-meshes, with no correction. The electrons' responses are plain r²SCAN's. The spectrum is of independent electrons on a finer mesh, with the empty bands raised by HSE06's shift. Tauc's line is fitted where α is 100,000 to 400,000 per cm. The index is at 1550 nm, from that spectrum alone. The index leaves out the defects' absorption, below the Tauc gap or under 0.25 eV in r²SCAN. A nearly gapless cell's index can be a fifth from the others'.", "check_against_measurements": {"summary": "Against measurements on chalcogenide films and glasses, this method's mean error, and its root-mean-square error in a change, were: density 3% low and 4% (32 cases, and 1 with no value); Young's modulus 14% low and 20% (32 cases); index 7% high and 11% (18 cases); dielectric constant κ 4% high and 24% (8 cases, and 2 with no value); Tauc gap 22% low and 29% (27 cases). Over amorphous materials of all sorts, they were 1% high and 2% for 50 bond lengths, and 1% high and 13% for 53 coordination numbers. Between like materials the Tauc gap did no better than predicting no change. There were too few cases to judge dielectric constant κ. No formation energy or thermal conductivity was compared.", "properties": {"density": {"bar": "met", "least_change_taken_as_resolved": "10%"}, "Young's modulus": {"bar": "missed, with an error in a change of 20%, against a bar of 13% and 44% for predicting no change", "least_change_taken_as_resolved": "22%"}, "refractive index": {"bar": "missed, with an error in a change of 11%, against a bar of 3.5% and 22% for predicting no change", "least_change_taken_as_resolved": "13%"}, "mean bond length": {"bar": "missed, with an error in a change of 2.7% among films, against a bar of 2% and 22% for predicting no change", "least_change_taken_as_resolved": "4%"}, "mean coordination number": {"bar": "missed, with an error in a change of 13% (15% among films), against a bar of 10% and 69% for predicting no change", "least_change_taken_as_resolved": "17%"}}, "failed": {"Tauc gap, between like materials": "an error in a change of 29%, against a bar of 9% and 24% for predicting no change"}}, "atoms_in_the_cell": {"As": 28, "Ge": 15, "Se": 44, "Te": 15}, "density_g_per_cm3": 4.66, "youngs_modulus_gpa": 17.445, "mean_coordination": 2.569, "mean_bond_length_angstrom": 2.473, "formation_energy_ev_per_atom": -0.053, "bulk_modulus_gpa": 15.125, "shear_modulus_gpa": 6.67, "failures": [], "structure_from_the_learned_potential": {"cubic_cell_side_angstrom": 14.474, "positions_angstrom": {"As": [[11.217, 2.898, 5.403], [4.039, 1.113, 3.655], [8.673, 0.945, 0.525], [2.474, 13.911, 4.554], [4.16, 10.594, 4.095], [11.922, 7.619, 8.531], [2.938, 8.72, 13.728], [4.574, 11.991, 11.968], [1.173, 10.294, 2.562], [9.838, 12.609, 8.208], [12.961, 9.744, 7.759], [3.248, 12.234, 14.09], [1.843, 1.351, 14.239], [6.117, 13.09, 2.16], [2.605, 0.873, 10.418], [9.435, 6.925, 11.747], [3.346, 2.411, 7.09], [11.081, 13.021, 13.273], [12.134, 13.174, 8.89], [5.684, 2.448, 14.176], [14.185, 8.863, 1.157], [13.682, 1.116, 11.838], [11.892, 12.26, 2.429], [12.295, 4.496, 0.564], [4.715, 14.401, 11.431], [5.774, 5.752, 9.841], [9.099, 0.095, 6.884], [7.259, 2.875, 8.482]], "Ge": [[8.95, 10.321, 2.856], [11.302, 6.512, 5.442], [10.006, 7.289, 2.372], [11.777, 14.131, 11.16], [0.66, 4.239, 1.785], [4.76, 7.401, 2.211], [1.286, 10.412, 6.123], [4.035, 8.809, 10.539], [7.627, 10.144, 10.608], [12.242, 10.374, 0.848], [11.902, 4.923, 11.628], [0.773, 3.482, 5.142], [8.534, 13.563, 10.078], [14.208, 12.19, 3.316], [6.989, 5.892, 0.835]], "Se": [[10.564, 1.89, 7.548], [1.04, 5.538, 3.682], [9.674, 8.92, 10.36], [4.657, 8.254, 4.398], [8.186, 12.056, 11.901], [3.296, 3.134, 4.771], [11.565, 3.134, 13.162], [6.441, 8.222, 0.746], [0.832, 8.847, 4.425], [7.332, 1.167, 12.999], [10.187, 9.065, 0.737], [3.581, 10.975, 6.409], [0.779, 14.279, 2.842], [2.93, 10.94, 10.552], [12.149, 10.876, 13.016], [0.908, 13.862, 11.284], [9.844, 1.744, 3.805], [8.418, 8.075, 3.904], [13.995, 4.764, 10.525], [0.654, 9.514, 13.524], [12.647, 11.002, 9.783], [14.209, 12.205, 5.731], [5.216, 3.446, 9.743], [9.698, 4.764, 5.332], [7.027, 2.242, 1.736], [9.787, 0.963, 10.896], [5.607, 5.22, 2.651], [13.099, 6.205, 6.937], [2.647, 7.216, 1.094], [13.25, 2.81, 2.025], [12.16, 6.869, 3.243], [11.716, 7.076, 12.62], [6.592, 10.872, 8.563], [9.284, 5.394, 1.143], [11.037, 10.65, 4.161], [0.837, 9.292, 8.134], [14.434, 5.393, 14.311], [9.986, 5.063, 10.246], [2.673, 3.048, 1.292], [5.104, 11.267, 0.89], [3.868, 0.04, 0.108], [6.114, 8.707, 11.737], [8.302, 13.055, 1.175], [2.847, 7.204, 11.812]], "Te": [[1.571, 0.443, 6.826], [5.92, 0.44, 5.386], [10.068, 8.382, 6.73], [1.848, 4.555, 7.429], [4.149, 7.491, 8.211], [6.113, 14.203, 9.163], [13.666, 2.472, 9.481], [2.609, 2.816, 12.194], [6.7, 8.554, 7.512], [6.234, 4.843, 13.117], [6.6, 11.62, 4.352], [12.733, 14.387, 0.228], [7.635, 5.52, 8.026], [6.625, 3.079, 5.979], [10.251, 13.828, 4.633]]}}, "structure_relaxed_by_dft": {"cubic_cell_side_angstrom": 14.512, "positions_angstrom": {"As": [[11.374, 3.004, 5.551], [4.147, 1.056, 3.623], [8.676, 0.792, 0.485], [2.517, 13.904, 4.525], [4.014, 10.652, 3.96], [12.098, 7.632, 8.667], [2.835, 8.82, 13.703], [4.694, 12.165, 11.952], [1.053, 10.205, 2.657], [9.836, 12.757, 8.21], [12.973, 9.827, 7.876], [3.256, 12.326, 14.0], [1.74, 1.325, 14.193], [6.104, 13.122, 2.038], [2.526, 0.955, 10.425], [9.407, 6.691, 11.516], [3.455, 2.379, 7.053], [11.194, 13.047, 13.348], [12.13, 13.277, 8.918], [5.711, 2.395, 14.292], [14.133, 8.832, 1.173], [13.698, 1.189, 11.987], [11.883, 12.241, 2.441], [12.312, 4.553, 0.462], [4.716, 0.055, 11.367], [5.56, 5.783, 10.033], [9.157, 0.205, 6.853], [7.319, 3.046, 8.572]], "Ge": [[8.904, 10.325, 2.96], [11.467, 6.597, 5.554], [10.009, 7.312, 2.541], [11.793, 14.23, 11.23], [0.624, 4.233, 1.766], [4.72, 7.345, 2.026], [1.186, 10.452, 6.175], [4.013, 9.005, 10.491], [7.681, 10.108, 10.501], [12.172, 10.33, 0.875], [12.07, 4.885, 11.576], [0.873, 3.496, 5.04], [8.539, 13.697, 10.085], [14.197, 12.201, 3.357], [7.096, 5.792, 0.796]], "Se": [[10.694, 1.903, 7.629], [1.167, 5.567, 3.607], [9.722, 8.867, 10.412], [4.506, 8.28, 4.182], [8.326, 12.019, 11.79], [3.44, 3.103, 4.735], [11.582, 3.123, 13.123], [6.505, 8.106, 0.647], [0.606, 8.826, 4.585], [7.009, 0.669, 13.212], [10.101, 9.029, 0.839], [3.497, 10.953, 6.305], [0.748, 14.313, 2.902], [3.022, 11.187, 10.512], [12.01, 10.779, 13.064], [1.027, 13.996, 11.617], [10.053, 1.85, 3.893], [8.437, 8.082, 4.111], [14.233, 4.75, 10.638], [0.568, 9.698, 13.641], [12.381, 11.07, 9.847], [14.184, 12.266, 5.763], [5.187, 3.436, 9.727], [9.843, 4.854, 5.543], [7.116, 2.117, 1.778], [9.754, 0.995, 11.062], [5.521, 5.144, 2.474], [13.304, 6.302, 7.01], [2.619, 7.146, 0.886], [13.2, 2.905, 2.027], [12.218, 6.954, 3.309], [11.56, 6.953, 12.646], [6.644, 10.856, 8.456], [9.335, 5.337, 1.419], [11.033, 10.691, 4.176], [0.837, 9.582, 8.322], [14.511, 5.379, 14.296], [10.273, 4.931, 10.035], [2.562, 2.932, 1.347], [5.07, 11.286, 0.812], [3.714, 0.025, 0.301], [6.097, 8.767, 11.663], [8.408, 13.03, 1.34], [2.71, 7.43, 11.716]], "Te": [[1.62, 0.458, 6.76], [6.136, 0.518, 5.352], [10.154, 8.322, 6.951], [1.915, 4.5, 7.371], [4.064, 7.548, 8.234], [6.127, 14.358, 9.131], [13.659, 2.513, 9.564], [2.739, 2.834, 12.272], [6.4, 8.72, 7.145], [6.891, 4.511, 13.08], [6.398, 11.772, 4.332], [13.143, 14.142, 0.088], [7.618, 5.722, 8.445], [6.768, 3.182, 6.027], [10.421, 13.978, 4.682]]}}, "run_times": ["melt and quench on a learned NEP in LAMMPS, and an anneal on PET-MAD-S 1.6, 6 runs (98 to 102 atoms): 1,166 to 1,223 s each on 4 vCPUs (AMD EPYC).", "r²SCAN+rVV10 relaxation in VASP, 6 runs (98 to 102 atoms): 534 to 2,353 s each on 16 vCPUs (AMD EPYC, Intel Xeon).", "r²SCAN response to a field in VASP, 4 runs (98 to 102 atoms): 2,506 to 2,925 s each on 16 vCPUs (AMD EPYC).", "r²SCAN+rVV10 elastic constants in VASP, 6 runs (98 to 102 atoms): 646 to 1,328 s each on 16 vCPUs (AMD EPYC, Intel Xeon).", "HSE06 levels in VASP, 4 runs (98 to 102 atoms): 155 to 340 s each on 16 vCPUs (AMD EPYC, Intel Xeon).", "r²SCAN optical spectrum in VASP, 4 runs (98 to 102 atoms): 458 to 662 s each on 16 vCPUs (AMD EPYC).", "r²SCAN+rVV10 force constants in VASP, 3 runs (98 to 102 atoms): 566 to 833 s each on 16 vCPUs (AMD EPYC, Intel Xeon)."]}